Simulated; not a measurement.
{"formula": "BaTaSbO6", "space_group": "P-31c", "property": "lattice thermal conductivity", "of": {"temperature_K": 600}, "method": {"name": "the phonons' Boltzmann equation with three-phonon, four-phonon and isotope scattering, and wave-like tunnelling between branches, on forces from r²SCAN", "program": "The DFT code, phono3py 4.13 and FourPhonon 1.3, with our own scripts for the force constants", "known_error": "In our test of r²SCAN near 300 K on 44 crystals that are bonded in three dimensions, it lay typically 13% above single crystals' measured values and 50% above polycrystals', and one in ten was off by a factor of 2."}, "notes": ["The crystal is taken as perfectly ordered, and any mixing of its elements on one kind of site, as in a solid solution, would usually lower the conductivity, and greatly if their masses differ widely.", "The conductivity is a mean over directions, for the perfect lattice as it is at 0 K, whether or not that survives to this temperature.", "The force constants were fitted to the forces in 78 randomly displaced supercells, with Born charges found by perturbation theory with r²SCAN.", "The strongest bonds set the cubic forces' share, which says little of a loosely held atom.", "The carriers' medians are weighted by the heat that each mode carries, and that of the free path needn't be the product of the other two. These medians follow whichever modes still carry the heat, so more scattering can raise them.", "The carriers' speed along a direction is only its part that way, and the figures that name no direction are of the mean.", "Branches are counted from the lowest at each wavevector.", "The phonons' mesh has 405 wavevectors, and a listed mode's share of the heat is that of all its equivalent wavevectors together. The modes nearest Γ also stand for the longer waves that the mesh misses, so their shares, and those of the lowest frequencies, depend on the mesh.", "Tunnelling between branches is in the conductivity, and is left out of the shares of the heat and of the medians.", "Wavevectors q are in the reciprocal axes of the conventional cell.", "The values leave out spin–orbit coupling.", "The remaining notes are on the crystal's structure and ground state.", "In a wide-gap oxide of Ti, V, Nb, Ta, Mo or W, the gap in r²SCAN is typically 0 to 15% below the measured edge of absorption, by our tests."], "caution": "Some of these results are doubtful; see the notes after them.", "structure": {"cell": {"a": 5.363, "c": 11.422}, "sites": [["Ba", "2b", 0, 0, 0], ["Ta", "2c", "1/3", "2/3", 0.25], ["Sb", "2d", "2/3", "1/3", 0.25], ["O", "12i", -0.0006, 0.3917, 0.1524]], "relaxed_in": "r²SCAN", "starting_structure": "a calculated one from the Alexandria database"}, "values": {"conductivity_W_per_m_K": 2.3, "conductivity_by_axis_W_per_m_K": {"a": 2.7, "b": 2.7, "c": 1.3}, "isotopically_pure_conductivity_W_per_m_K": 2.3, "conductivity_in_100_nm_grains_W_per_m_K": 2.0, "conductivity_by_axis_within_one_100_nm_grain_W_per_m_K": {"a": 2.4, "b": 2.4, "c": 1.1}, "frequency_below_which_heat_is_carried_in_100_nm_grains_cm-1": {"50%": 58, "90%": 233}, "percent_of_heat_by_the_lowest_three_branches_in_100_nm_grains": 42, "lattice_thermal_diffusivity_mm2_per_s": 0.93, "isochoric_heat_capacity_MJ_per_m3_K": 2.42, "heat_carriers": {"median_free_path_nm": 9.2, "median_speed_km_per_s": 2.5, "median_lifetime_ps": 4.5, "percent_of_heat_capacity_that_carries_half_the_heat": 2.1}, "heat_carriers_along_the_best_direction": {"median_speed_km_per_s": 2.1, "median_lifetime_ps": 4.3, "percent_of_heat_capacity_that_carries_half_the_heat": 1.2}, "heat_carriers_along_the_worst_direction": {"median_speed_km_per_s": 1.6, "median_lifetime_ps": 5.4, "percent_of_heat_capacity_that_carries_half_the_heat": 0.58}, "frequency_below_which_heat_is_carried_cm-1": {"50%": 56, "90%": 220}, "percent_of_heat_by_frequency_cm-1": {"0 to 50": 45, "50 to 100": 31, "100 to 150": 8, "150 to 200": 4, "200 to 250": 5, "250 to 300": 2, "over 300": 5}, "percent_of_heat_by_branch": {"1": 13, "2": 16, "3": 17, "4": 13, "5": 7, "6": 5, "7 to 54": 29}, "modes_that_carry_the_most_heat": [{"branch": 3, "at": "q = (1/9, 0, 0)", "equivalent_wavevectors": 6, "frequency_cm-1": 46, "speed_km_per_s": 5.6, "lifetime_ps": 9.6, "percent_of_heat": 6.6}, {"branch": 4, "at": "q = (1/9, 0, 1/5)", "equivalent_wavevectors": 12, "frequency_cm-1": 49, "speed_km_per_s": 5.2, "lifetime_ps": 6.2, "percent_of_heat": 5.8}, {"branch": 2, "at": "q = (1/9, 0, 1/5)", "equivalent_wavevectors": 12, "frequency_cm-1": 26, "speed_km_per_s": 3.0, "lifetime_ps": 11, "percent_of_heat": 3.5}, {"branch": 1, "at": "q = (1/9, 0, 1/5)", "equivalent_wavevectors": 12, "frequency_cm-1": 22, "speed_km_per_s": 2.6, "lifetime_ps": 12, "percent_of_heat": 2.9}, {"branch": 3, "at": "q = (0, 0, 1/5)", "equivalent_wavevectors": 2, "frequency_cm-1": 22, "speed_km_per_s": 3.7, "lifetime_ps": 37, "percent_of_heat": 2.8}, {"branch": 5, "at": "q = (1/9, 0, 2/5)", "equivalent_wavevectors": 12, "frequency_cm-1": 57, "speed_km_per_s": 4.1, "lifetime_ps": 4.6, "percent_of_heat": 2.2}, {"branch": 2, "at": "q = (1/9, 0, 0)", "equivalent_wavevectors": 6, "frequency_cm-1": 25, "speed_km_per_s": 3.0, "lifetime_ps": 8.5, "percent_of_heat": 1.7}, {"branch": 2, "at": "q = (2/9, −1/9, 1/5)", "equivalent_wavevectors": 6, "frequency_cm-1": 35, "speed_km_per_s": 2.5, "lifetime_ps": 18, "percent_of_heat": 1.6}], "heat_capacity_weighted_anharmonic_linewidth_percent_of_frequency": 3.5, "cubic_forces_at_classical_thermal_displacements_percent_of_harmonic": 20, "four_phonon_percent_of_heat_carrying_phonons_scattering": 14, "tunnelling_percent_of_conductivity": 15}, "ground_state": {"method": "r²SCAN", "program": "dft", "energy_above_hull_meV_per_atom": 42, "magnetic_order": "none"}, "notes_on_the_results": {"notes": ["The conductivity would be 15% higher without four-phonon scattering, and unchanged in the relaxation-time approximation.", "Our own correction for the longest sound waves, which phono3py's mesh samples poorly, gives 9% of the conductivity.", "The grains' walls are taken to scatter every phonon. The conductivity in grains includes 0.34 W/(m K) of tunnelling, which was calculated again with the walls' scattering added to the modes' widths. The values by axis within one grain include tunnelling.", "Tunnelling isn't calculated again for the mean values without four-phonon scattering and with one isotope of each element, but is held at 0.34 W/(m K).", "By the fitted force constants, the lowest optical mode at Γ is 51 cm⁻¹, moving the atoms mostly perpendicular to c, with 46% of its kinetic energy on Ta, 30% on Sb and 23% on O; and the lowest mode of the waves that double the cell, at M, is 26 cm⁻¹, moving the atoms mostly perpendicular to c, with 51% of its kinetic energy on Ba, 27% on Ta and 13% on O. Under 40 cm⁻¹ the fit can be off by tens of cm⁻¹, and can hide a weak instability. A mode can be low because its atoms are heavy, so these shares needn't show which atom is held most loosely.", "A separate calculation of its harmonic spectrum, by frozen waves, found no imaginary mode at its own wavevectors."]}, "run_times": {"this_property": ["Drawing of randomly displaced supercells: 2 s on 4 vCPUs (Intel Xeon).", "r²SCAN single point, 62 runs: from 5 s (72 atoms, 4 k-points) to 48 s (90 atoms, 2×2×2 k-mesh) on 16 vCPUs, summing to 15 min.", "r²SCAN single point, 20 runs: from 13 s (54 atoms, 4 k-points) to 33 s (72 atoms, 3 k-points) on 4 vCPUs (Intel Xeon), summing to 7.8 min.", "r²SCAN DFPT permittivity and Born charges with their ground state (18 atoms, 48 k-points, further k-points of its own for the field's response): 19 s on 16 vCPUs (Intel Xeon).", "phono3py and FourPhonon, phonon Boltzmann transport with three-phonon scattering and randomly sampled four-phonon processes, after a fit of force constants to given forces (18 atoms, 405 three-phonon q-points): 4.4 min on 16 vCPUs (AMD EPYC).", "Together these used 5.8 vCPU-hours."]}}